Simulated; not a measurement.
{"formula": "Y5Si3", "space_group": "I4/mcm", "property": "relaxed structure and formation energy", "method": {"name": "r²SCAN", "program": "dft", "known_error": "On alloys and other crystals with few anions or none in our tests, it missed measured formation enthalpies by 0.05 eV per atom and volumes by 1.5% on average. Its competing phases and elements may have used one too. Put on one zero, their energies agreed within 0.13 meV per atom in nine of ten, but about one magnetic run in fifty ended in another state."}, "notes": ["A learned potential took the relaxation's first steps, and DFT finished it. No distortion of lower symmetry was looked for, except any that an order of spins or orbitals brings, so the crystal may be unstable against one.", "The hull is built from a list of measured and predicted phases of these elements, in the same method. Most of those were relaxed by a learned potential and then loosely by DFT, which in a few left the potential's cell as it was.", "In our tests the cohesive energies of 22 transition metals missed by 0.4 eV per atom on average, and a compound carries its elements' errors in proportion.", "The states at the Fermi level are averaged over about 0.1 eV.", "A label such as Y1 counts that element's sites, in the structure's order.", "The formation energy is relative to hcp Y (ferromagnetic in r²SCAN, unlike the real metal; the moments lower it by about 40 meV per atom) and diamond Si."], "caution": "Some of these results are doubtful; see the notes after them.", "structure": {"cell": {"a": 7.552, "c": 13.634}, "sites": [["Y", "4c", 0, 0, 0], ["Y", "16l", 0.1711, 0.6711, 0.1442], ["Si", "4a", 0, 0, 0.25], ["Si", "8h", 0.375, 0.875, 0]], "relaxed_in": "r²SCAN", "before_relaxation": {"source": "a calculated one from the Alexandria database", "space_group": "I4/mcm", "cell": {"a": 7.544, "c": 13.63}, "sites": [["Y", "4c", 0, 0, 0], ["Y", "16l", 0.1714, 0.6714, 0.1445], ["Si", "4a", 0, 0, 0.25], ["Si", "8h", 0.3756, 0.8756, 0]]}}, "values": {"formation_energy_eV_per_atom": -0.722, "energy_above_hull_meV_per_atom": 62, "cohesive_energy_eV_per_atom": 5.05, "band_gap_eV": 0.0, "states_at_fermi_level_per_eV_per_atom": 0.93, "unenhanced_sommerfeld_coefficient_mJ_per_K2_per_mol_of_atoms": 2.2, "density_g_per_cm3": 4.52, "volume_Å3_per_atom": 24.3, "magnetic_order": "ferromagnetic", "kind_of_order_is_decided_in_this_method": true, "net_moment_μB_per_formula_unit": 0.74, "dimensions_of_bonding": 3, "is_polar": false, "nearest_neighbours_Å": {"Si–Si": 2.67, "Y–Si": 2.93}, "neighbours": {"Y1": "6 Si (4 at 2.99 and 2 at 3.41 Å) and 8 Y at 3.42 Å", "Y2": "5 Si (1 at 2.93, 2 at 3.00 and 2 at 3.15 Å) and 4 Y (1 at 3.34, 2 at 3.42 and 1 at 3.65 Å)", "Si1": "10 Y (8 at 3.15 and 2 at 3.41 Å)", "Si2": "1 Si at 2.67 Å and 8 Y (2 at 2.93, 2 at 2.99 and 4 at 3.00 Å)"}, "lowest_mixture_of_other_formulas": [{"formula": "Y3Si2", "space_group": "P4/mbm", "share_of_atoms": 0.938, "formation_energy_eV_per_atom": -0.778, "structure_is_by_analogy": true}, {"formula": "Y", "share_of_atoms": 0.062}], "energy_above_that_mixture_meV_per_atom": 8}, "measured": ["Measured on Y5Si3 (P63/mcm): Sommerfeld coefficient 2.77 mJ/(K²·mol of atoms) (low-temperature specific heat).", "Measured on Y5Si3 (P63/mcm): band gap 0 eV (a metal, no gap).", "Measured on Y5Si3 (D8_8, P63/mcm): density 4.5 g/cm³.", "Measured on Y5Si3 (P63/mcm): density 4.56 g/cm³ (X-ray)."], "notes_on_the_results": {"notes": ["The crystal lies 62 meV per atom above another structure of this formula, one from the Materials Project in space group P6_3/mcm. That structure has a formation energy of −0.784 eV per atom and 24.8 Å³ per atom, and is listed with 16 atoms in its primitive cell. On its own mesh of k-points, that structure's gap is zero in r²SCAN. The Materials Project or the COD lists a sample in that space group.", "The relaxed crystal is itself among the listed phases, one built by analogy with a form of Ce₅Si₃.", "DFT often gives a metal weak moments that the real one lacks, so this one's may not be real."]}, "run_times": {"relaxation_and_ground_state": ["The learned potential PET-MAD, first guess at the structure, which DFT may not use (16 atoms): 10 s on 4 vCPUs (AMD EPYC).", "r²SCAN single point, 2 runs (16 atoms): 13 s (5×5×5 k-mesh, light settings) and 37 s (3×3×3 k-mesh, spin-polarised) on 4 vCPUs (AMD EPYC).", "r²SCAN single point, 10 runs (spin-polarised): from 16 s (16 atoms, 128 k-points, light settings) to 4.2 min (32 atoms, 64 k-points, light settings) on 16 vCPUs (AMD EPYC), summing to 11 min.", "r²SCAN relaxation, 2 runs (spin-polarised): 35 s (16 atoms, 5×5×5 k-mesh, 5 steps) and 1.7 min (32 atoms, 60 k-points, 4 steps) on 16 vCPUs (AMD EPYC).", "r²SCAN single point (32 atoms, 64 k-points, spin-polarised, light settings): 59 s on 16 vCPUs (AMD EPYC).", "r²SCAN single point with band energies (16 atoms, 256 k-points, bands at 70 k-points, spin-polarised): 54 s on 16 vCPUs (AMD EPYC).", "Together these used 4.1 vCPU-hours."]}}